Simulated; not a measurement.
{"formula": "C5H5CoN5O3", "space_group": "P-1", "property": "band gap and magnetic moments under pressure", "method": {"name": "r²SCAN+rVV10, from cells of slightly less and more volume with the shape and atoms relaxed, at 0 K", "program": "dft", "known_error": "In our tests of r²SCAN on nine mostly stiff crystals without moments, the gap's dE/d ln V was on average 1.0 eV from the measured one and its dE/dP 7 meV per GPa, though a soft crystal's error per GPa can be many times that, and those tests say nothing of a magnet's slopes."}, "notes": ["Its molecules, chains or layers are only weakly bound to one another, so the modulus, and any slope per GPa, is rough.", "The remaining notes are on the crystal's structure and ground state.", "r²SCAN makes azides too stable beside N₂. So an azide can seem stable though the real one would release energy by giving off N₂.", "Without a U, the gap in r²SCAN+rVV10 of a compound with moments on an open d shell can be several times too narrow.", "r²SCAN+rVV10 can choose the wrong magnetic order, or give one to a crystal that really has none."], "caution": "Some of these results are doubtful; see the notes after them.", "structure": {"cell": {"a": 6.96, "b": 6.993, "c": 7.957, "alpha": 105.83, "beta": 95.57, "gamma": 101.64}, "sites": [["Co", "2i", 0.0613, 0.0427, 0.2179], ["C", "2i", 0.2697, 0.7711, 0.3375], ["C", "2i", 0.3022, 0.8096, 0.7923], ["C", "2i", 0.3792, 0.1054, 0.7169], ["C", "2i", 0.4247, 0.9108, 0.279], ["C", "2i", 0.4985, 0.797, 0.8017], ["O", "2i", 0.097, 0.8083, 0.3266], ["O", "2i", 0.1374, 0.292, 0.4456], ["O", "2i", 0.3196, 0.6396, 0.3979], ["N", "2i", 0.0551, 0.1992, 0.03], ["N", "2i", 0.1577, 0.3503, 0.0129], ["N", "2i", 0.2425, 0.9667, 0.7564], ["N", "2i", 0.2539, 0.4926, 0.9902], ["N", "2i", 0.3639, 0.0603, 0.23], ["H", "2i", 0.0489, 0.2922, 0.5344], ["H", "2i", 0.1934, 0.4313, 0.44], ["H", "2i", 0.1919, 0.6939, 0.8193], ["H", "2i", 0.333, 0.2285, 0.6787], ["H", "2i", 0.4575, 0.3303, 0.1662]], "relaxed_in": "r²SCAN+rVV10", "starting_structure": "a measured one from the Crystallography Open Database"}, "values": {"gap_slope_with_pressure_meV_per_GPa": -10.8, "gap_slope_with_log_volume_eV": 0.24, "least_direct_gap_slope_with_log_volume_eV": 0.29, "log_moment_slope_with_log_volume": -0.02, "hydrostatic_bulk_modulus_GPa": 21.8}, "ground_state": {"method": "r²SCAN+rVV10", "program": "dft", "energy_above_hull_meV_per_atom": 248, "band_gap_eV": 1.33, "magnetic_order": "antiferromagnetic"}, "notes_on_the_results": {"notes": ["With 2% less and more volume (steps of 0.02 in ln V), and the shape and atoms relaxed, in the same magnetic order, the pressure changes by +0.47 and −0.40 GPa, which is a bulk modulus of 21.8 GPa. Each 1% of volume changes a by 0.08%, b by 0.46% and c by 0.27%, and the angles too.", "The r²SCAN+rVV10 gap changes by −6 meV when squeezed and by +3 meV when stretched, so dE/d ln V is 0.24 eV and dE/dP is −10.8 meV per GPa. The two sides differ, so that slope is rough.", "The least direct gap changes by −6 meV when squeezed and by +6 meV when stretched, so its dE/d ln V is 0.29 eV and its dE/dP is −13.4 meV per GPa.", "The integral of the spin density's size, which is 0.17 μB per atom, changes by +0.04% when squeezed and by −0.04% when stretched, so d ln m/d ln V is −0.02.", "A slope of under 1 eV in the volume is within the method's error, so even its sign is unsure."]}, "run_times": {"this_property": ["r²SCAN+rVV10 relaxation in a fixed cell, 11 runs (76 atoms, 72 k-points, spin-polarised): from 2.1 min (4 steps) to 4.3 min (9 steps) on 16 vCPUs (AMD EPYC), summing to 36 min.", "r²SCAN+rVV10 single point with band energies, 3 runs (76 atoms, 72 k-points, spin-polarised): from 92 s (bands at 51 k-points) to 2.3 min (bands at 66 k-points) on 16 vCPUs (AMD EPYC), summing to 6.0 min.", "Together these used 11 vCPU-hours."]}}